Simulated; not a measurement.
{"formula": "CaRhAs2", "space_group": "P4/nmm", "property": "relaxed structure and formation energy", "method": {"name": "r²SCAN", "program": "dft", "known_error": "On compounds other than oxides and halides in our tests, it missed measured formation enthalpies by 0.06 eV per atom and volumes by 1.6% on average. Its competing phases and elements may have used any of our builds. Put on one zero, their energies agreed within 0.13 meV per atom in nine of ten, but about one magnetic run in fifty ended in another state."}, "notes": ["A learned potential took the relaxation's first steps, and DFT finished it. No distortion of lower symmetry was looked for, except any that an order of spins or orbitals brings, so the crystal may be unstable against one.", "The hull is built from a list of measured and predicted phases of these elements, in the same method. Most of those were relaxed by a learned potential and then loosely by DFT, which in a few left the potential's cell as it was.", "In our tests the cohesive energies of 22 transition metals missed by 0.4 eV per atom on average, and a compound carries its elements' errors in proportion.", "The states at the Fermi level are averaged over about 0.1 eV.", "A label such as As1 counts that element's sites, in the structure's order.", "The formation energy is relative to fcc Ca, fcc Rh and black As (not its usual form)."], "values": {"formation_energy_eV_per_atom": -0.869, "energy_above_hull_meV_per_atom": 70, "cohesive_energy_eV_per_atom": 4.18, "band_gap_eV": 0.0, "states_at_fermi_level_per_eV_per_atom": 0.51, "unenhanced_sommerfeld_coefficient_mJ_per_K2_per_mol_of_atoms": 1.2, "density_g_per_cm3": 6.05, "volume_Å3_per_atom": 20.1, "magnetic_order": "none", "dimensions_of_bonding": 3, "is_polar": false, "nearest_neighbours_Å": {"Rh–As": 2.45, "As–As": 2.83, "Ca–As": 3.01}, "neighbours": {"Ca": "8 As (4 at 3.01 and 4 at 3.14 Å)", "Rh": "4 As at 2.45 Å and 4 Rh at 2.83 Å [RhAs₄ tetrahedron]", "As1": "4 As at 2.83 Å and 4 Ca at 3.01 Å", "As2": "4 Rh at 2.45 Å and 4 Ca at 3.14 Å"}, "shortest_distances_of_other_pairs_Å": {"Ca–Rh": 3.41}, "lowest_mixture_of_other_formulas": [{"formula": "CaAs", "space_group": "P-62m", "share_of_atoms": 0.419, "formation_energy_eV_per_atom": -1.288, "structure_is_from": "the Materials Project"}, {"formula": "RhAs2", "space_group": "P2_1/c", "share_of_atoms": 0.29, "formation_energy_eV_per_atom": -0.568, "structure_is_from": "the Materials Project"}, {"formula": "Ca5Rh19As12", "space_group": "P-62m", "share_of_atoms": 0.29, "formation_energy_eV_per_atom": -0.804, "structure_is_by_analogy": true}], "energy_above_that_mixture_meV_per_atom": 70}, "structure": {"origin_choice": 2, "cell": {"a": 4.003, "c": 10.035}, "sites": [["Ca", "2c", 0.25, 0.25, 0.2753], ["Rh", "2a", 0.75, 0.25, 0], ["As", "2b", 0.75, 0.25, 0.5], ["As", "2c", 0.25, 0.25, 0.8592]], "relaxed_in": "r²SCAN", "before_relaxation": {"source": "a calculated one from the Alexandria database", "space_group": "P4/nmm", "origin_choice": 2, "cell": {"a": 4.046, "c": 9.954}, "sites": [["Ca", "2c", 0.25, 0.25, 0.2746], ["Rh", "2a", 0.75, 0.25, 0], ["As", "2b", 0.75, 0.25, 0.5], ["As", "2c", 0.25, 0.25, 0.8556]]}}, "notes_on_the_results": {"notes": ["Through its 8 As, Ca shares faces with 4 Ca, edges with 4 Ca and 4 Rh, and corners with 4 Ca and 8 Rh. Through its 4 As, Rh shares edges with 4 Ca and 4 Rh, and corners with 8 Ca and 4 Rh (Rh–As–Rh 110°).", "Another structure of this formula, one from Alexandria in space group Pnma, lies 17 meV per atom below the crystal. That structure has a formation energy of −0.886 eV per atom and 20.3 Å³ per atom, and is listed with 16 atoms in its primitive cell. On its own mesh of k-points, that structure's gap is zero in r²SCAN.", "No lower state came from starting with parallel or opposed spins."]}, "run_times": {"relaxation_and_ground_state": ["The learned potential PET-MAD, first guess at the structure, which DFT may not use (8 atoms): 10 s on 4 vCPUs (AMD EPYC).", "r²SCAN single point, 9 runs: from 9 s (8 atoms, 196 k-points, light settings) to 38 s (16 atoms, 98 k-points, spin-polarised, light settings) on 4 vCPUs (Intel Xeon), summing to 3.0 min.", "r²SCAN single point, 2 runs (16 atoms, spin-polarised, light settings): 16 s (100 k-points) and 20 s (128 k-points) on 16 vCPUs (Intel Xeon).", "r²SCAN relaxation (8 atoms, 256 k-points, 5 steps): 25 s on 4 vCPUs (Intel Xeon).", "r²SCAN relaxation (8 atoms, 588 k-points, 5 steps): 22 s on 16 vCPUs (Intel Xeon).", "r²SCAN single point with band energies (8 atoms, 294 k-points, bands at 148 k-points): 30 s on 4 vCPUs (Intel Xeon).", "Together these used 32 vCPU-minutes."]}}